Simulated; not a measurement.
{"formula": "Ba2V5O9", "space_group": "P4/mmm", "property": "band gap", "method": {"name": "HSE06, without phonons or spin–orbit coupling", "program": "dft", "known_error": "In our tests on seven magnetic oxides of Ti or V, HSE06's gap was 0.9 to 2.2 eV wider than the measured one."}, "notes": ["Those differ slightly, which adds to the error of any difference between the runs, and can by itself fail a check.", "Whether the gap is direct is judged in the zone of the magnetic cell, which is twice as large as the crystal's primitive cell and folds its bands.", "HSE06 can hold up moments and open a false gap in a compound that is really a metal, as many with one d electron or a mixed valence are.", "The remaining notes are on the crystal's structure and ground state.", "r²SCAN+U can choose the wrong magnetic order, or give one to a crystal that really has none."], "caution": "The crystal's structure or ground state is in some doubt; see the notes after the results.", "structure": {"cell": {"a": 3.993, "c": 11.933}, "sites": [["Ba", "2g", 0, 0, 0.1613], ["V", "1c", 0.5, 0.5, 0], ["V", "2e", 0, 0.5, 0.5], ["V", "2h", 0.5, 0.5, 0.3247], ["O", "1b", 0, 0, 0.5], ["O", "2f", 0, 0.5, 0], ["O", "2h", 0.5, 0.5, 0.158], ["O", "4i", 0, 0.5, 0.3369]], "relaxed_in": "r²SCAN+U (U = 1 eV on V)", "starting_structure": "a guess, made by putting other elements into another crystal's structure, and relaxing or resizing it with learned potentials"}, "values": {"band_gap_eV": 0.96, "gap_type": "indirect, but nearly direct", "least_direct_gap_eV": 0.97, "sizes_of_the_largest_moments_within_atomic_spheres_μB": {"V": 1.41}}, "ground_state": {"method": "r²SCAN+U", "program": "dft", "energy_above_hull_meV_per_atom": 106, "band_gap_eV": 0.0, "magnetic_order": "antiferromagnetic", "kind_of_order_is_decided_in_this_method": false}, "notes_on_the_results": {"notes": ["The structure was relaxed as a metal's, since r²SCAN+U leaves it no gap.", "The remaining notes are on the crystal's structure and ground state.", "The lowest calculated mixture of competing phases rests on the fitted energy of V, with which that metal's compounds are usually off by 0.1 eV for each of its atoms, and seldom by over 0.3. Alloys and other metal-rich compounds of V are left out in r²SCAN+U, and one of them might lower the mixture.", "The magnetic order is undecided, since the states that were compared may fill their orbitals differently.", "The V ions lie on a symmetry axis and, by a rough count from the net moment, may have their d level partly filled, and no run started from a Jahn–Teller distortion that alternates from ion to ion. So r²SCAN+U could have missed a gap that needs such a distortion, or an order of the orbitals or charges.", "In its magnetic order, a distortion shifts atoms by up to 0.02 Å, which is averaged out in the structure that is given.", "The crystal comes out as a metal with its U, which suits insulators: a U favours moments, and an order of charges or orbitals that would open a gap can be missed."]}, "run_times": {"this_property": ["HSE06 single point with band energies, 2 runs (32 atoms, 50 k-points, spin-polarised): 2.1 min (bands at 5 k-points) and 2.7 min (bands at 3 k-points) on 32 vCPUs (AMD EPYC).", "PBEsol+U single point, 2 runs (32 atoms, 16 k-points, spin-polarised): 19 s each on 4 vCPUs (AMD EPYC).", "PBEsol+U search for the lowest filling of the orbitals (32 atoms, 16 k-points, spin-polarised, light settings): 72 s on 16 vCPUs (AMD EPYC).", "HSE06 single point with band energies (32 atoms, 50 k-points, bands at 5 k-points, spin-polarised): 8.1 min on 32 vCPUs (AMD EPYC).", "Together these used 7.3 vCPU-hours."]}}